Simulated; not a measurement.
{"formula": "Pd6CuIn3", "space_group": "P2_1/m", "property": "plasma frequency and Fermi velocity", "method": {"name": "r²SCAN", "program": "The DFT code and BoltzTraP2 26.3.1", "known_error": "In our tests on 28 metals, its plasma frequencies missed the measured ones by 13% in the median and were mostly too high, most of all in the magnets Fe and FeSn, at 1.7 and 2.6 times the measured."}, "notes": ["BoltzTraP2 interpolated the bands from 3776 irreducible k-points. The sums over the Fermi surface are at 300 K, without spin–orbit coupling. The plasma frequency is Drude's, unscreened. All electrons are taken to have one mean free path λ, which isn't calculated. Correlations that make electrons heavier are left out."], "structure": {"cell": {"a": 7.504, "b": 4.628, "c": 9.955, "beta": 112.08}, "sites": [["Pd", "2e", 0.0153, 0.25, 0.1775], ["Pd", "2e", 0.0146, 0.25, 0.6795], ["Pd", "2e", 0.237, 0.25, 0.483], ["Pd", "2e", 0.4326, 0.25, 0.2959], ["Pd", "2e", 0.6098, 0.25, 0.0773], ["Pd", "2e", 0.8046, 0.25, 0.8634], ["Cu", "2e", 0.6214, 0.25, 0.5776], ["In", "2e", 0.2029, 0.25, 0.9873], ["In", "2e", 0.4257, 0.25, 0.7768], ["In", "2e", 0.8376, 0.25, 0.3865]], "relaxed_in": "r²SCAN", "starting_structure": "a calculated one from the Alexandria database"}, "values": {"plasma_frequency_eV": 5.28, "rms_fermi_velocity_1e5_m_per_s": 7.36, "resistivity_times_mean_free_path_1e-16_ohm_m2": 13.4, "lowest_plasma_frequency_eV": 4.55, "highest_plasma_frequency_eV": 6.02, "resistivity_times_mean_free_path_along_best_axis_1e-16_ohm_m2": 10.2, "resistivity_times_mean_free_path_along_worst_axis_1e-16_ohm_m2": 18.4}, "ground_state": {"method": "r²SCAN", "program": "dft", "energy_above_hull_meV_per_atom": 58, "magnetic_order": "none"}, "notes_on_the_results": {"notes": ["The plasma frequency is 6.02 eV along b, 5.16 at 15° from [101] and 4.55 at 3° from [10−1], with a root mean square of 5.28. On their own k-mesh, these sums have 0.32 states per eV and atom at the Fermi level.", "The resistivity times λ is 10.2 × 10⁻¹⁶ Ω m² along b, 14.2 at 11° from [101] and 18.4 at 6° from [10−1], with a harmonic mean of 13.4."]}, "run_times": {"this_property": ["r²SCAN single point with band energies, 17 runs (20 atoms, 140 k-points): from 15 s (bands at 75 k-points) to 1.8 min (bands at 539 k-points) on 16 vCPUs, summing to 13 min.", "BoltzTraP2, band interpolation and Boltzmann transport, 4 runs (20 atoms, 10 bands): from 6 s (75 irreducible k-points) to 13 s (1,332 irreducible k-points) on 4 vCPUs (AMD EPYC), summing to 37 s.", "BoltzTraP2, band interpolation and Boltzmann transport (20 atoms, 10 bands, 3,776 irreducible k-points): 36 s on 32 vCPUs (AMD EPYC).", "Together these used 3.9 vCPU-hours."]}}